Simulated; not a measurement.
{"formula": "NiNpCl6", "space_group": "P-31m", "property": "orbital make-up of the electronic states", "method": {"name": "r²SCAN+U+rVV10 (U = 2.4 eV on Ni), with Löwdin's projections of the states", "program": "our DFT code", "known_error": "In our tests on eleven compounds of Cr to Ni, VASP's U, which acts on other orbitals than our DFT code's, gave the d states 1 to 9 points more of the valence edge, in one made the lowest empty state another band's, and moved the d states' centre up by up to 0.4 eV and the anion's p down by up to 0.6 in the five where those were compared, while another choice of orbitals often changes a share by 10 to 60% of itself."}, "notes": ["Our DFT code projects the states on free atoms' orbitals, made orthogonal by Löwdin's method, and our own script averages over energy, so counts and shares are approximate.", "A shell's centre is the mean energy of the middle 80% of its filled states, over all its element's atoms, and its marks are the means around their 10% and 90% points. Its count includes its share of the bonds, so a formally empty shell has one too.", "Energies are from the valence-band top, and states are counted down to −12 eV, or −17 for Np 6d and Cl 3p. A shell may have gaps between its marks, so its centre is a mean and needn't be a level. Weight in a distant band can pull a mark far out, and the centre too.", "The U lowers the filled states of the shell that it acts on and raises the empty ones, so these figures depend on its size.", "In reality the 5f states of Np are much changed by spin–orbit coupling and by correlation, which are left out, so their figures are only a rough guide.", "The shares of the highest filled and the lowest empty state are means over any states that are degenerate with them. Those within 0.3 eV can differ, since a flatter band nearby can outweigh that state.", "The rest of the states lies in shells that aren't named, such as most elements' outer s, or in no orbital, as between the atoms. Most metals' empty p shells aren't projected on, so their neighbours' counts and shares take in part of that weight.", "The d shell of Np is wide enough to take in part of the neighbours' states, so its weight in the filled states can be too high.", "The remaining notes are on the crystal's structure and ground state.", "A partly filled 5f shell has several states in r²SCAN, and a calculation can end in one that is up to 0.1 eV per atom above the lowest, with another gap and another ranking of the magnetic orders.", "The ground state's moments on neptunium are the spins alone, without the orbital moments that spin–orbit coupling brings. The real moments on neptunium, and their order, may be quite different, or they may vanish.", "r²SCAN puts the filled 5f levels of neptunium too high and the empty ones too low, so the real gap may be much wider than r²SCAN's, as it was by 1.5 to 2 eV in our tests of three dioxides.", "r²SCAN+U+rVV10 can choose the wrong magnetic order, or give one to a crystal that really has none."], "caution": "The crystal's structure or ground state is in some doubt; see the notes after the results.", "structure": {"cell": {"a": 6.232, "c": 6.347}, "sites": [["Ni", "1a", 0, 0, 0], ["Np", "1b", 0, 0, 0.5], ["Cl", "6k", 0.3132, 0, 0.2273]], "relaxed_in": "r²SCAN+U+rVV10 (U = 2.4 eV on Ni)", "starting_structure": "a calculated one from the Alexandria database"}, "values": {"filled_shells": {"Ni 3d": {"electrons_per_atom": 8.3, "centre_eV": -3.73, "lower_mark_eV": -5.5, "upper_mark_eV": -1.8}, "Np 6d": {"electrons_per_atom": 2.1, "centre_eV": null, "lower_mark_eV": null, "upper_mark_eV": -2.0}, "Np 5f": {"electrons_per_atom": 3.9, "centre_eV": -0.63, "lower_mark_eV": -2.3, "upper_mark_eV": -0.1}, "Cl 3p": {"electrons_per_atom": 5.3, "centre_eV": -2.3, "lower_mark_eV": -4.0, "upper_mark_eV": -1.1}}, "shares_within_0.3_eV_of_the_valence_band_top_percent": {"Np 5f": 82, "Cl 3p": 17, "Ni 3d": 1, "the rest": 1}, "shares_within_0.3_eV_of_the_conduction_band_bottom_percent": {"Np 5f": 79, "Cl 3p": 14, "Ni 3d": 5, "the rest": 1}, "shares_of_the_highest_filled_state_percent": {"Np 5f": 68, "Cl 3p": 32}, "shares_of_the_lowest_empty_state_percent": {"Np 5f": 88, "Cl 3p": 10, "Ni 3d": 1, "the rest": 1}}, "ground_state": {"method": "r²SCAN+U+rVV10", "program": "our DFT code", "energy_above_hull_meV_per_atom": 64, "magnetic_order": "antiferromagnetic", "kind_of_order_is_decided_in_this_method": false}, "notes_on_the_results": {"notes": ["Part of Np 6d lies far down, among the s bands, which pull its lower mark down to −14.7 eV, and can pull its centre too, which comes out at −5.54 eV, so neither is given as a value.", "The remaining notes are on the crystal's structure and ground state.", "The crystal's relaxation began in space group C2/m with 8 atoms in the primitive cell, and ended within 0.03 Å of the higher symmetry of space group P-31m.", "The magnetic order is undecided, since the lowest states are too close to rank with confidence."]}, "run_times": {"this_property": ["Our DFT code, r²SCAN+U+rVV10 single point with density of states (16 atoms, 48 k-points, 486-point k-mesh for the density of states, spin-polarised): 3.0 min on 16 vCPUs (AMD EPYC)."]}}